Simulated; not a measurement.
{"formula": "YMg4Zn2", "space_group": "P4_2/mnm", "property": "orbital make-up of the electronic states", "method": {"name": "r²SCAN, with Löwdin's projections of the states", "program": "our DFT code", "known_error": "In our tests on 61 crystals, our DFT code and VASP agreed within 0.05 eV on a centre and 1 point on a share nine times in ten, but another choice of orbitals often changes a share by 10 to 60% of itself, and typically moves a centre by 0.1 eV, or by 0.3 for an early metal's d and 0.7 for a metal's p."}, "notes": ["Our DFT code projects the states on free atoms' orbitals, made orthogonal by Löwdin's method, and our own script averages over energy, so counts and shares are approximate.", "A shell's centre is the mean energy of the middle 80% of its filled states, over all its element's atoms, and its marks are the means around their 10% and 90% points. Its count includes its share of the bonds, so a formally empty shell has one too.", "In our tests against measurement (in arXiv:1505.05245 and arXiv:2007.11150), r²SCAN put the d states of Zn and Cd 1.6 to 3.2 eV too high.", "Energies are from the Fermi level, and states are counted down to −17 eV. A shell may have gaps between its marks, so its centre is a mean and needn't be a level. Weight in a distant band can pull a mark far out, and the centre too.", "Densities of states are of both spins, and are converged to about 5%, except beside narrow peaks and in dips. Those at the Fermi level are averaged over about 0.1 eV, so beside a steep edge they take in its tail.", "The d shell of Y is wide enough to take in part of the neighbours' states, so its weight in the filled states and at the Fermi level can be too high."], "caution": "Some of these results are doubtful; see the notes after them.", "structure": {"cell": {"a": 8.189, "c": 4.425}, "sites": [["Y", "2a", 0, 0, 0], ["Mg", "8i", 0.1608, 0.5937, 0], ["Zn", "4f", 0.2895, 0.2895, 0]], "relaxed_in": "r²SCAN", "starting_structure": "a calculated one from the Alexandria database"}, "values": {"filled_shells": {"Y 4d": {"electrons_per_atom": 2.6, "centre_eV": -1.48, "lower_mark_eV": -4.5, "upper_mark_eV": -0.2}, "Zn 3d": {"electrons_per_atom": 10.0, "centre_eV": -7.41, "lower_mark_eV": -7.5, "upper_mark_eV": -7.3}}, "states_at_the_fermi_level_per_eV_per_atom": 0.42, "mean_states_per_eV_per_atom_in_ranges_from_the_fermi_level": {"−1.5 to 0 eV": 0.48, "−0.3 to 0 eV": 0.48, "0 to 0.3 eV": 0.54, "0 to 1.5 eV": 0.43}, "shares_at_the_fermi_level_percent": {"Y 4d": 42, "the rest": 58}, "states_at_the_fermi_level_per_eV_per_atom_of_its_element": {"Y 4d": 1.22, "Zn 3d": 0.005}}, "ground_state": {"method": "r²SCAN", "program": "our DFT code", "energy_above_hull_meV_per_atom": 59, "magnetic_order": "none"}, "notes_on_the_results": {"notes": ["Within 1.5 eV of the Fermi level the density of states, per eV and atom and averaged over about 0.1 eV, is highest (0.62) at −0.30 eV. Within 1.5 eV of the Fermi level it is lowest (0.31) at +1.20 eV.", "The rest of the states lies in shells that aren't named, such as most elements' outer s, or in no orbital, as between the atoms. At the Fermi level it is so large that the named shells are a poor description. Most metals' empty p shells aren't projected on, so their neighbours' counts and shares take in part of that weight.", "The remaining notes are on the crystal's structure and ground state.", "Started from a learned potential's guess instead, DFT relaxes the crystal into another form, with space group P4_2/mnm and 21.42 Å³ per atom, which is 19 meV per atom lower, and which the energy above the hull doesn't count."]}, "run_times": {"this_property": ["Our DFT code, r²SCAN single point with density of states (14 atoms, 200 k-points, 960-point k-mesh for the density of states): 27 s on 16 vCPUs (Intel Xeon)."]}}